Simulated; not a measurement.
{"formula": "Sr2In2O5", "space_group": "C2/m", "property": "effective masses", "method": {"name": "r²SCAN without spin–orbit coupling or phonons, as the bare bands' conductivity masses, averaged over each edge's carriers at 300 K", "program": "The DFT code and BoltzTraP2 26.3.1", "known_error": "In our tests against HSE06 with spin–orbit coupling, r²SCAN's mean masses were 8% off for the electrons of 12 semiconductors and 13% off for the holes of nine, which were mostly too light."}, "notes": ["A carrier's mass is the harmonic mean over directions.", "The distance to the next band is the least at one k-point, among the states within 0.1 eV of the edge.", "Coordinates of k are in the reciprocal axes of the conventional cell.", "The remaining notes are on the crystal's structure and ground state.", "The gap of an oxide of Zn, Cd, In or tetravalent Sn in r²SCAN is often half the real one."], "caution": "The crystal's structure or ground state is in some doubt; see the notes after the results.", "values": {"electron_mass_mₑ": 0.3, "electron_masses_by_direction_mₑ": {"at 7° from the normal to the bc plane": 0.28, "along b": 0.3, "at 7° from c": 0.32}, "electron_density_of_states_mass_mₑ": 0.29, "effective_density_of_conduction_states_at_300_K_per_cm3": 4e+18, "conduction_bottom_at": "Γ", "distance_to_the_next_conduction_band_eV": 3.56, "hole_mass_mₑ": 1.8, "hole_masses_by_direction_mₑ": {"at 3° from c": 0.95, "along b": 2.3, "at 3° from the normal to the bc plane": 7.2}, "hole_density_of_states_mass_mₑ": 4.6, "effective_density_of_valence_states_at_300_K_per_cm3": 2.5e+20, "valence_top_at": "zone-boundary point k = (0.5, 0.5, −0.5)", "distance_to_the_next_valence_band_eV": 0.22}, "structure": {"cell": {"a": 11.621, "b": 4.124, "c": 6.694, "beta": 123.84}, "sites": [["Sr", "4i", 0.3756, 0, 0.7252], ["In", "4i", 0.1117, 0, 0.8079], ["O", "2a", 0, 0, 0], ["O", "4i", 0.122, 0, 0.4998], ["O", "4i", 0.3497, 0, 0.0836]], "relaxed_in": "r²SCAN", "starting_structure": "a calculated one from the Alexandria database"}, "ground_state": {"method": "r²SCAN", "program": "dft", "energy_above_hull_meV_per_atom": 87, "magnetic_order": "none"}, "notes_on_the_results": {"notes": ["The remaining notes are on the crystal's structure and ground state.", "Another structure of this formula, a measured one (COD 2002271) in space group Ima2, lies 41 meV per atom below the crystal."]}, "run_times": {"this_property": ["r²SCAN single point with band energies (9 atoms, 72 k-points, bands at 106 k-points): 11 s on 4 vCPUs (AMD EPYC).", "r²SCAN single point with band energies, 4 runs (9 atoms, 72 k-points): from 8 s (bands at 320 k-points) to 12 s (bands at 301 k-points) on 16 vCPUs (AMD EPYC), summing to 37 s.", "BoltzTraP2, band interpolation and Boltzmann transport (9 atoms, 4 bands, 625 irreducible k-points): 8 s on 4 vCPUs (AMD EPYC).", "Together these used 11 vCPU-minutes."]}}